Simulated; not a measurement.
{"formula": "Ca2CoSi", "space_group": "R3m", "property": "plasma frequency and Fermi velocity", "method": {"name": "r²SCAN+rVV10", "program": "The DFT code and BoltzTraP2 26.3.1", "known_error": "In our tests on 28 metals, its plasma frequencies missed the measured ones by 13% in the median and were mostly too high, most of all in the magnets Fe and FeSn, at 1.7 and 2.6 times the measured."}, "notes": ["BoltzTraP2 interpolated the bands from 736 irreducible k-points. The sums over the Fermi surface are at 300 K, without spin–orbit coupling, averaged over magnetic domains. The plasma frequency is Drude's, unscreened. All electrons are taken to have one mean free path λ, which isn't calculated. Correlations that make electrons heavier are left out.", "These are the figures of the magnetic order that is given, and can change much with that order.", "The remaining notes are on the crystal's structure and ground state.", "r²SCAN puts the magnetic metals Cr, Fe and Co too low in energy beside many of their compounds, so one that has been made can seem unstable, most of all where that element is among its competing phases."], "caution": "The crystal's structure or ground state is in some doubt; see the notes after the results.", "structure": {"cell": {"a": 3.949, "c": 22.751}, "sites": [["Ca", "3a", 0, 0, 0], ["Ca", "3a", 0, 0, 0.1737], ["Co", "3a", 0, 0, 0.4203], ["Si", "3a", 0, 0, 0.7536]], "relaxed_in": "r²SCAN+rVV10", "starting_structure": "a calculated one from the Alexandria database"}, "values": {"plasma_frequency_eV": 3.09, "rms_fermi_velocity_1e5_m_per_s": 3.36, "resistivity_times_mean_free_path_1e-16_ohm_m2": 18.9, "lowest_plasma_frequency_eV": 1.98, "highest_plasma_frequency_eV": 3.51, "resistivity_times_mean_free_path_along_best_axis_1e-16_ohm_m2": 15.1, "resistivity_times_mean_free_path_along_worst_axis_1e-16_ohm_m2": 37.1}, "ground_state": {"method": "r²SCAN+rVV10", "program": "dft", "energy_above_hull_meV_per_atom": 159, "magnetic_order": "antiferromagnetic"}, "notes_on_the_results": {"notes": ["The plasma frequency is 3.51 eV in the ab plane and 1.98 along c, with a root mean square of 3.09. On their own k-mesh, these sums have 0.83 states per eV and atom at the Fermi level.", "The resistivity times λ is 15.1 × 10⁻¹⁶ Ω m² in the ab plane and 37.1 along c, with a harmonic mean of 18.9.", "The remaining notes are on the crystal's structure and ground state.", "Only some starts reach its moments, and DFT often gives such a metal moments that the real one lacks, so this one's may not be real.", "In its magnetic order, a distortion strains the crystal by up to 0.3%, which is averaged out in the structure that is given."]}, "run_times": {"this_property": ["r²SCAN+rVV10 single point with band energies, 5 runs (8 atoms, 1,350 k-points, spin-polarised): from 82 s (bands at 104 k-points) to 2.3 min (bands at 736 k-points) on 16 vCPUs (AMD EPYC), summing to 9.0 min.", "BoltzTraP2, band interpolation and Boltzmann transport, 3 runs (8 atoms, 12 bands): from 6 s (104 irreducible k-points) to 7 s (736 irreducible k-points) on 4 vCPUs (AMD EPYC), summing to 20 s.", "Together these used 2.4 vCPU-hours."]}}